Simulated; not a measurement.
{"formula": "RbYO2", "space_group": "R-3m", "property": "point defect", "of": {"defect": "Cr on Y's site"}, "method": {"name": "HSE06 supercell at one k-point, with the atoms held where r²SCAN left them after a search in PBEsol, and corrected for its size", "program": "VASP 6.6.1, with our DFT code for the band gap and the permittivities, and pydefect 0.10.1 for the correction", "known_error": "Twelve levels of V to Ni in five semiconductors, none an oxide or halide, lay 0.2 eV too near the valence band on average and up to 0.75."}, "notes": ["Charges from +4 to −1 were calculated, in a supercell of 48 atoms whose images lie 9.7 Å apart. There, at one mean-value k-point, away from Γ, VASP relaxed 37 defect structures with PBEsol, and then, with r²SCAN, the best at each charge that the defect held. A relaxation stops, often at its first step in the second functional, once it is predicted to gain under 4 meV more in the first or 8 meV in the second, and that gain is counted. One that runs out of steps may have up to 50 meV left. The size correction (after Kumagai and Oba) uses a static permittivity of 9.9 to 16.1 by axis.", "VASP then ran HSE06 on five of the defect's structures and on the perfect cell, with the atoms held. Those are the states that were stable in r²SCAN or might become so, with any other spin that lay lowest in PBEsol but that neither of the two could hold, and the hybrid hasn't tested any other charge. The valence-band top is the perfect cell's highest level, moved by r²SCAN's step from its k-point to the true top, and the gap of 5.2 eV is HSE06's by our DFT code.", "Only the nearest neighbours are listed, so longer bonds may be left out.", "The remaining notes are on the crystal's structure and ground state.", "The gap in r²SCAN is typically 20 to 30% too narrow, by our tests."], "caution": "Some of these results are doubtful; see the notes after them.", "structure": {"cell": {"a": 3.482, "c": 19.517}, "sites": [["Rb", "3a", 0, 0, 0], ["Y", "3b", 0, 0, 0.5], ["O", "6c", 0, 0, 0.2253]], "relaxed_in": "r²SCAN", "starting_structure": "a calculated one from the Materials Project"}, "values": {"host_band_gap_eV": 5.16, "stable_charges": [3, 2, 1, 0, -1], "transition_levels": [{"charges": "+3/+2", "above_valence_band_eV": 0.29, "below_conduction_band_eV": 4.88}, {"charges": "+2/+1", "above_valence_band_eV": 1.02, "below_conduction_band_eV": 4.14}, {"charges": "+1/0", "above_valence_band_eV": 1.47, "below_conduction_band_eV": 3.69}, {"charges": "0/-1", "above_valence_band_eV": 3.94, "below_conduction_band_eV": 1.22}]}, "ground_state": {"method": "r²SCAN", "program": "our DFT code", "energy_above_hull_meV_per_atom": 0, "magnetic_order": "none"}, "notes_on_the_results": {"notes": ["As the Fermi level rises through the gap, the defect's charge goes from +3 to +2, then +1, then 0, then −1. (+3/+2) lies 0.29 eV above the valence-band top and 4.88 eV below the conduction-band bottom. (+2/+1) lies 1.02 eV above the valence-band top and 4.14 eV below the conduction-band bottom. (+1/0) lies 1.47 eV above the valence-band top and 3.69 eV below the conduction-band bottom. (0/−1) lies 3.94 eV above the valence-band top and 1.22 eV below the conduction-band bottom.", "Counting from the valence-band top, the study from r²SCAN's energies, in the same gap, has (+3/+2) at 0.92 eV; (+2/+1) at 1.39 eV; (+1/0) at 1.90 eV; (0/−1) at 4.28 eV.", "At a charge of +3, it has 5 O at 1.71 to 1.82 Å, where Y had 6 O at 2.31 Å (of which 1 O is now 3.06 Å away), and lies 0.4 Å off the site. At a charge of +2, with one unpaired electron and 84% of the atoms' spin on one Cr, it has 5 O at 1.71 to 1.89 Å, where Y had 6 O at 2.31 Å (of which 1 O is now 3.09 Å away), and lies 0.4 Å off the site. At a charge of +1, with two unpaired electrons and 93% of the atoms' spin on one Cr, it has 6 O at 1.95 to 2.18 Å, where Y had 6 O at 2.31 Å. At a charge of 0, with three unpaired electrons and 98% of the atoms' spin on one Cr, it has 6 O at 2.11 to 2.18 Å, where Y had 6 O at 2.31 Å. At a charge of −1, with four unpaired electrons and 97% of the atoms' spin on one Cr, it has 4 O at 2.18 Å, where Y had 6 O at 2.31 Å (of which 2 O are now 2.66 Å away).", "At a charge of +3, HSE06 leaves a force of 0.9 eV/Å, net of any in the perfect cell, on an atom, so that state might gain up to some tenths of an eV by relaxing.", "At a charge of +1 and −1 at least one starting structure didn't settle, or rearranged the whole cell, and is left out. Where Cr has a partly filled d or f shell, its levels are less sure, since its structures and spins come from semilocal functionals, and a hybrid too can misplace such a shell. That near the valence-band top, and at so high a charge, (+3/+2) may not lie in the gap at all, given the error of the correction for the cell's size.", "HSE06 often makes so wide a gap too narrow, by a few tenths of an eV or, in the widest, by over 2 eV, so levels may lie further from one edge or both than is given, and one just inside the true gap may be missed.", "Another form of this crystal is 2 meV per atom lower, so this one may be unstable to a distortion that this supercell can't hold."]}, "run_times": {"this_property": ["Our DFT code, r²SCAN single point (4 atoms, 196 k-points): 5 s on 4 vCPUs (AMD EPYC).", "Our DFT code, HSE06 single point with band energies (4 atoms, 81 k-points, bands at 2 k-points): 13 s on 16 vCPUs (AMD EPYC).", "Our DFT code, r²SCAN single point with band energies (4 atoms, 432 k-points, bands at 4 k-points): 6 s on 4 vCPUs (AMD EPYC).", "Our DFT code, r²SCAN DFPT Γ-point phonons, permittivity and Born charges with their ground state (4 atoms, 196 k-points, further k-points of its own for the field's response): 11 s on 4 vCPUs (AMD EPYC 9R45).", "pydefect, finite-size charge corrections, 32 runs: 2 to 3 s each on 4 vCPUs, summing to 70 s.", "Its runs, timed or not, include those on the perfect crystal, and the semilocal search for the defect's structures."]}}